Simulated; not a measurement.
{"kind": "the pinning of a ferroelectric domain wall by a point defect", "material": "AlN", "phase": "wurtzite (P6₃mc), whose non-polar parent has flat hexagonal layers. That phase is assumed, and needn't be the stable one, nor switch in practice", "condition": "a bulk crystal strained across its polar axis, by −2% in both directions, with c relaxed, as in a film", "wall": "180° wall on (10-10), the zigzag inversion boundary IDB*", "defect": "B in place of Al, neutral", "site": "at (0.333, 0.667, 0) of the non-polar parent's cell", "method": "Plane-wave PAW DFT at 0 K, with no applied field and no zero-point energy, in our DFT code, whose builds are named with the runs below. The main method is r²SCAN+rVV10, on whose forces the structures were relaxed. The periodic cell has 216 sites and two walls, and is 24 Å long. Its vectors are held at the clean cell's, midway through a step. The defect repeats every 9.1 Å along the wall, one to 92 Å², and every energy is for that area. One wall was put at 4 places, 2.6 Å apart. At each, the defect began on its own site, wherever the switching had carried that, and its diffusion wasn't searched. Deep in a domain the defect lies 7.0 Å or more from either wall. Each time DFT relaxed it, the learned potential PET-MAD then relaxed 11 shaken copies, and DFT tried the lowest other forms that it found, and those from the wall's other places, if any. A wall's stated distance leaves out any slide or lean of under a fifth of a step. At its lowest place, the host's moves and any empty site count from a clean cell whose wall lies only about there, which can shift them by 0.1 Å or more. A climbing elastic band joins each place to the next. It began on the clean wall's path, and on another too where PET-MAD found a lower one from other orders of the moving rows. The wall was held flat, so that all the rows of atoms in one plane reverse together, and PET-MAD proposed the band's steps. A wall that moves row by row meets lower barriers. The values in r²SCAN, PBEsol, LDA and HSE06 are single points on the main method's structures, stretched to each one's own lattice, which tend to agree better than separate relaxations would. Our DFT code's energies are on a shifted 2×2×1 k-mesh, at a cutoff of 540 eV (510 in HSE06). Its search for lower electronic states was on for each of those points, which were closed shells, without spin.", "numerical_checks": "For 55 cases in AlN, GaN and ZnO, a cell of 1.5 or 2 times the area, with longer columns, changed 54 bindings by 0.012 eV on average (7% of their mean size, and 0.15 eV at most, though some under 0.04 eV rose by half or more), and one by 0.22 eV, or 46% (GaN's N vacancy with a charge of +3, which took another form in the wider cell). But the barrier through the defect, less the clean wall's, fell in 46 of the 47 that have one, on average by about 100% of its mean size, and in nine enough to change its sign. For three defects in PbTiO₃, at 2.25 times the area, those two changes were 27% and 87%. For six at HfO₂'s Pbca wall, at twice the area, they were 7% and 104%, and for a charged vacancy the second changed sign. At another of HfO₂'s (010) walls three bindings fell by 8 to 38%, most for a charged vacancy that had held the wall partway through a step. So barriers, and such bindings, hold only for the cell that is named. Other walls of fluorites, and the niobates, hadn't been compared so. In 16 cases VASP's bindings on the same structures differed by 4% on average. Three times as many shaken copies changed none of 15 defects in AlN, HfO₂ and PbTiO₃ by over 1 meV, but shakes can miss a lower form altogether. Only fluorites can have had such starts, and the method says if they did. ", "series": ["The 180° wall on (10-10), the zigzag inversion boundary IDB*, in AlN, a bulk crystal strained across its polar axis, by −2% in both directions, with c relaxed, as in a film, with a defect at (0.333, 0.667, 0) of the non-polar parent's cell, in a supercell of 216 sites, changing the defect", "The 180° wall on (10-10), the zigzag inversion boundary IDB*, in AlN, with B in place of Al, neutral, at (0.333, 0.667, 0) of the non-polar parent's cell, changing the biaxial strain"], "lab_check": "No measured barrier or binding energy was found, nor any directly measured wall energy, so those are unchecked. The main method met five of six marks on walls' structure and gap, which were set beforehand. At GaN's (10-10) wall one domain's Ga layers lie 7.5 pm along c from the other's N layers, against a measured 8 ± 1 (7% less), and the wall expands by 4.7 pm, against 0 ± 4, which is the miss (1.7% of the planes' spacing; Labat et al., doi:10.1021/acsnano.5b03857). That plane is lower than (11-20), as is seen. The gap there is unchanged within 0.4%, where luminescence suggests a fall of 0.55% (arXiv:1607.04036). That met its mark only barely, so small changes of a gap shouldn't be trusted. In GaN with 31% Sc, the steps between facing columns are 2% larger for the metals, and 15% smaller for N, than those imaged in a film that its authors modelled at that share (arXiv:2312.08645).", "frame": "The wall lies in the xy plane, with the domain A above it and B below, and a step moves it upwards, so that B grows. From the non-polar parent, A's cations are shifted against its anions towards +x, and B's towards −x, and at a 90° wall both towards +z as well. A row is a line of atoms along x.", "meanings": "The binding energy is how far the lowest of the wall's places lies below the defect deep in the domain that it prefers. It's about zero or negative for a defect that repels the wall. The highest climb is the largest rise from any place to a later one as the wall passes, where steps beyond those calculated are taken to have the clean barrier.", "binding_energy_eV": {"r²SCAN+rVV10": 0.234, "r²SCAN": 0.238, "PBEsol": 0.216, "LDA": 0.215, "HSE06": 0.237}, "energy_deep_in_B_less_that_deep_in_A_eV": {"r²SCAN+rVV10": 0.0, "r²SCAN": 0.0, "PBEsol": 0.0, "LDA": 0.0, "HSE06": 0.0}, "clean_wall's_barrier_eV": {"r²SCAN+rVV10": 3.814, "r²SCAN": 3.798, "PBEsol": 3.561, "LDA": 3.702, "HSE06": 3.769}, "barrier_of_the_step_through_the_defect_upwards_and_downwards_eV": {"r²SCAN+rVV10": [3.557, 3.441], "r²SCAN": [3.536, 3.414], "PBEsol": [3.326, 3.238], "LDA": [3.462, 3.376], "HSE06": [3.52, 3.407]}, "highest_climb_to_pass_the_defect_upwards_and_downwards_eV": {"r²SCAN+rVV10": [4.048, 4.048], "r²SCAN": [4.036, 4.036], "PBEsol": [3.777, 3.777], "LDA": [3.917, 3.917], "HSE06": [4.006, 4.006]}, "agreement": "The methods agree on the sign of the defect's binding energy to the wall, and span 10% of the largest value. The methods agree on the sign of the barrier of the step through the defect, as the mean of its two directions, less the clean wall's, and span 14% of the largest value. The methods agree on the sign of the highest climb to pass the defect, in the harder direction, less the clean wall's barrier, and span 9% of the largest value.", "as_the_wall_passes": {"states": ["defect deep in A", "wall 3.5 Å below the defect", "top of band 1", "wall 0.9 Å below the defect", "top of band 2", "wall 1.8 Å above the defect", "top of band 3", "wall 4.4 Å above the defect", "defect deep in B"], "energies_eV": {"r²SCAN+rVV10": [0.0, 0.008, 3.668, -0.234, 3.323, -0.119, 3.794, -0.007, 0.0], "r²SCAN": [0.0, 0.009, 3.654, -0.238, 3.298, -0.116, 3.779, -0.008, 0.0], "PBEsol": [0.0, 0.006, 3.404, -0.216, 3.11, -0.128, 3.538, -0.007, 0.0], "LDA": [0.0, 0.006, 3.538, -0.215, 3.247, -0.13, 3.677, -0.007, 0.0], "HSE06": [0.0, 0.007, 3.615, -0.237, 3.283, -0.124, 3.749, -0.007, 0.0]}}, "in_r²SCAN+rVV10": {"clean_wall_energy_mJ_per_m2": 281, "single_domain": {"lattice_Å": {"a": 3.042, "c": 5.026}, "tensile_stress_GPa": {"a": -10.6, "c": 0.0}, "change_of_polarisation_as_the_wall_passes_by_Berry_phases_µC_per_cm2": 289.3}, "deep_in_A": {"B in place of Al": {"distances_to_the_nearest_counter_ions_Å": [1.64, 1.65, 1.65, 1.68, 3.17], "Bader_charge": 2.2}, "furthest_move_of_a_host_atom": "N, by 0.22 Å"}, "deep_in_B": {"B in place of Al": {"distances_to_the_nearest_counter_ions_Å": [1.64, 1.65, 1.65, 1.68, 3.17], "Bader_charge": 2.2}, "furthest_move_of_a_host_atom": "N, by 0.22 Å"}, "at_the_lowest_of_the_wall's_places": {"B in place of Al": {"distances_to_the_nearest_counter_ions_Å": [1.64, 1.64, 1.64, 1.66, 3.21], "Bader_charge": 2.22}, "furthest_move_of_a_host_atom": "N, by 0.23 Å"}}, "from_the_last_filled_level_to_the_first_empty_one_on_the_k-mesh_deep_in_A_deep_in_B_and_at_the_lowest_place_eV": {"r²SCAN+rVV10": [5.76, 5.76, 5.76], "HSE06": [6.52, 6.52, 6.52], "with_the_walls_and_no_defect": {"r²SCAN+rVV10": 5.82, "HSE06": 6.58}}, "structure_in_r²SCAN+rVV10": {"about": "The atoms within 3.9 Å of the defect at the lowest of the wall's places, in Å from it.", "atoms": ["B 0.000 0.000 0.000", "N -0.209 0.000 -1.624", "N -0.596 1.343 0.733", "N -0.595 -1.343 0.733", "N 1.659 0.000 0.064", "Al 1.689 -0.001 -1.785", "Al -0.032 1.479 2.552", "Al -0.032 -1.479 2.552", "Al 2.424 1.510 0.840", "Al 2.423 -1.510 0.840", "Al -0.055 2.999 -0.002", "Al -0.054 -3.000 -0.002", "Al -2.506 1.478 0.796", "Al -2.506 -1.478 0.796", "Al -0.783 1.499 -2.606", "Al -0.783 -1.499 -2.606", "N -3.212 0.000 -0.012", "N -0.667 0.000 3.470", "N 1.848 1.518 2.609", "N 1.848 -1.518 2.609", "N 1.848 3.043 0.005", "N 1.848 -3.043 0.005", "N -0.159 3.045 -1.841", "N -0.159 -3.046 -1.841", "Al -3.290 0.000 -1.850", "N 2.351 1.502 -2.659", "N 2.351 -1.503 -2.659"]}, "run_times": ["r²SCAN+rVV10 relaxation of the unit cell in our DFT code, with starts or steps proposed by the learned potential PET-MAD, and its Berry phases, 2 runs (4 atoms): 26 to 32 s each on 8 vCPUs (AMD EPYC).", "r²SCAN+rVV10 relaxations and elastic bands of a clean wall in our DFT code, with starts or steps proposed by the learned potential PET-MAD (36 atoms): 352 s on 8 vCPUs (AMD EPYC).", "r²SCAN+rVV10 single points in our DFT code, with a search for lower electronic states (36 atoms): 25 s on 8 vCPUs (AMD EPYC).", "r²SCAN+rVV10 relaxations and elastic bands of the clean wall in the defect's cell, in our DFT code, with starts or steps proposed by the learned potential PET-MAD (216 atoms): 1,679 s on 16 vCPUs (AMD EPYC).", "r²SCAN+rVV10 relaxations of the defect with the wall at one place, in our DFT code, with starts or steps proposed by the learned potential PET-MAD, 6 runs (216 atoms): 129 to 493 s each on 16 vCPUs (AMD EPYC, Intel Xeon).", "r²SCAN+rVV10 relaxations in our DFT code, where the defect's forms at the wall's places differed, from each other's: 6 s on 16 vCPUs (AMD EPYC).", "r²SCAN+rVV10 elastic bands of one step of the wall, in our DFT code, with starts or steps proposed by the learned potential PET-MAD, 3 runs (216 atoms): 880 to 1,432 s each on 16 vCPUs (AMD EPYC).", "r²SCAN+rVV10 single points in our DFT code, with a search for lower electronic states, 2 runs (216 atoms): 135 to 670 s each on 16 vCPUs (AMD EPYC, Intel Xeon).", "r²SCAN relaxation of the unit cell in our DFT code, with starts or steps proposed by the learned potential PET-MAD, and its Berry phases, 2 runs (4 atoms): 22 to 27 s each on 8 vCPUs (AMD EPYC).", "r²SCAN single points in our DFT code, with a search for lower electronic states, 2 runs (216 atoms): 126 to 533 s each on 16 vCPUs (AMD EPYC, Intel Xeon).", "PBEsol relaxation of the unit cell in our DFT code, with starts or steps proposed by the learned potential PET-MAD, and its Berry phases, 2 runs (4 atoms): 20 to 27 s each on 8 vCPUs (AMD EPYC).", "PBEsol single points in our DFT code, with a search for lower electronic states, 2 runs (216 atoms): 75 to 433 s each on 16 vCPUs (AMD EPYC, Intel Xeon).", "LDA relaxation of the unit cell in our DFT code, with starts or steps proposed by the learned potential PET-MAD, and its Berry phases, 2 runs (4 atoms): 17 to 25 s each on 8 vCPUs (AMD EPYC).", "LDA single points in our DFT code, with a search for lower electronic states, 2 runs (216 atoms): 83 to 164 s each on 16 vCPUs (AMD EPYC).", "HSE06 relaxation of the unit cell in our DFT code, with starts or steps proposed by the learned potential PET-MAD, 2 runs (4 atoms): 19 to 24 s each on 8 vCPUs (AMD EPYC).", "HSE06 single points in our DFT code, with a search for lower electronic states (216 atoms): 1,929 s on 16 vCPUs (AMD EPYC).", "HSE06 single points in our DFT code, with a search for lower electronic states (216 atoms): 105 s on one H100."]}